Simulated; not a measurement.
{"title": "First ligand exchange, on hydroxylated anatase TiO₂(001), with 4.7 terminal OH per nm²: TiCp(NMe₂)₃ binds at O–H and loses Cp as CpH", "sort": "first ligand exchange", "process": "Steps of this sort occur in a precursor's half-cycle of atomic layer deposition. These molecules and this surface are one of many combinations that were calculated for comparison, and need not be a working process.", "equation": "O–H* + TiCp(NMe₂)₃ → O–Ti(NMe₂)₃* + CpH", "notation": "A star marks what is bound to the surface. Cp is cyclopentadienyl and NMe₂ is dimethylamido.", "surface": "hydroxylated anatase TiO₂(001), with 4.7 terminal OH per nm²", "molecules": ["TiCp(NMe₂)₃, (cyclopentadienyl)tris(dimethylamido)titanium", "CpH, cyclopentadiene"], "series": [{"series": "on several surfaces: TiCp(NMe₂)₃ binds at X–H and loses Cp as CpH", "what_changes": "the surface", "here": "hydroxylated anatase TiO₂(001), with 4.7 terminal OH per nm²"}, {"series": "on hydroxylated anatase TiO₂(001), with 4.7 terminal OH per nm²: TiCp(NMe₂)₃ binds at O–H and loses L as HL", "what_changes": "which ligand L reacts", "here": "Cp"}], "method": {"slab": "The slab was cut from the bulk crystal, with 4 trilayers, of which the lowest 2 are held. Split water has opened every third row of its Ti–O–Ti bridges, at places that were sought with the learned potential PET-MAD and ranked in r²SCAN+rVV10. Its back has the same ending, which is held too. The cell has r²SCAN+rVV10's own lattice constants. The spacing of the opened rows is this cell's, and the slab leaves out the real clean face's reconstruction. One OH in six gives no hydrogen bond. For this record DFT relaxed all but the 63 held atoms of the slab's 126 (Ti₃₆H₁₂O₇₈), in a periodic cell of 11.33 by 11.33 Å at 90° (1.28 nm²) that is 30 Å high.", "dft": "Plane-wave PAW DFT in our DFT code, with a cutoff of 540 eV (around which the plane waves fade out), a 2×2 mesh of k-points shifted from Γ by 0.5 and 0.5 of a step, Gaussian smearing of 0.01 eV and a dipole correction. Each gas is one molecule in a box, at the same cutoff. Structures were converged on r²SCAN+rVV10's own forces, to 0.03 eV/Å unless a doubt says otherwise, by our optimiser, in which a learned potential only chooses the next point. Each energy is then a single point with a search for lower electronic states, magnetic ones included. The values in HSE06-D3(BJ), rev-vdW-DF2 and RPBE are such single points on r²SCAN+rVV10's structures, and not those methods' own minima or saddles. RPBE has no dispersion term, so can put a state that dispersion binds, as it does a large adsorbed molecule, far too high.", "search": "Paths were searched with the potential PET-MAD (PET-MAD-S 1.6, learned from r²SCAN without spin), with D3(BJ) added. From 26 choices of reacting atoms it relaxed 282 poses with the bonds half made, tried to climb from 34 of them to saddles, and drove the bonds from 20 other starts, and found 27 paths, repeats included. The choices were of these sorts: at an OH bonded to one Ti, with that group's own hydrogen; at an OH bonded to one Ti, with the proton of a neighbour, an OH bonded to one Ti; at an OH bonded to one Ti, with that group's own hydrogen, from a start that also touches an OH bonded to one Ti; at an OH bonded to one Ti, with that group's own hydrogen, from a start that also touches an O atom bonded to three Ti. A second learned potential made 183 further searches for saddles and relaxed 200 poses of the adsorbed gas. 9 of the lowest paths were then tried in DFT. The record gives one that runs downhill from the gas if there is one, and otherwise the lowest, preferring those without side reactions. Each saddle has a negative curvature in DFT, and was followed down on both sides. A lower path, or another reaction altogether, may exist. Any barrier between the gas and the path's start wasn't searched for in DFT.", "zero_point_terms": "They are harmonic, from the vibrations of 17 atoms at and around the reacting bonds, with all the others held. Each is for r²SCAN+rVV10's own states, and needn't suit a method whose value is between others. None is given for a value whose free molecule isn't wholly among those atoms.", "warnings": "The optimiser's points go through the program's interface for dynamics, which can warn of a trajectory's energy whenever the search jumps to an unrelated structure. A real change of electronic state at a given structure shows against its single point, and is then listed as a doubt."}, "known_errors": ["This sort of step missed our check against measurements. Against 4 measured apparent activation energies, of silanes with silica's OH and of water with Al–CH₃, with zero-point terms added, r²SCAN+rVV10 was off by 0.27 eV on average (31% of their mean size), and too low in 2. On the same structures the error was 0.26 eV (30%) in HSE06-D3(BJ), 0.28 eV (33%) in rev-vdW-DF2, 0.48 eV (56%) in RPBE. Of 5 differences over 0.3 eV between those cases, r²SCAN+rVV10 had the right sign in 3, and was off by 0.45 eV (55%) on average. One reference was measured in supercritical CO₂, and one is our slope through two measured rates. No barrier of a metal precursor, or on a nitride, was checked. As a rough test of energies, one molecule's ligand exchanges in r²SCAN+rVV10 released this share of a whole cycle's measured heat, which includes the film's condensation: 72% for Al₂O₃.", "In 97 random steps of this kind, searched with one potential, a second search with twice the tries found a path more than 0.1 eV lower, or one with no barrier, in 16, where barriers averaged 0.9 eV. Three slower ones hadn't ended, and neither search can find a mechanism that wasn't among its routes.", "On our structures, mostly of non-metals, VASP's single points repeated 133 of r²SCAN+rVV10's barriers to 0.008 eV on average (1% of their mean size), and 159 reaction energies to 0.012 eV (1%). A finer k-mesh moved such values by under 0.01 eV on average (under 1%), and by 0.17 eV at most.", "Energies are electronic ones, extrapolated to no smearing, with no zero-point, thermal or entropy terms and no spin–orbit coupling. They hold for this slab and coverage, and the slab's size wasn't varied for this case."], "doubts": ["Some of these results are doubtful; see the notes after them."], "reacting_bonds": {"site_and_mechanism": "at an OH bonded to one Ti, with the proton of a neighbour, an OH bonded to one Ti", "bonds_to_form": ["H120–C128", "Ti127–O118"], "bonds_to_break": ["O117–H120"], "bonds_free_to_break_or_stay": ["Ti127–C128", "Ti127–C129", "Ti127–C130", "Ti127–C131", "Ti127–C132"]}, "outcome": "One saddle was found on the path.", "values": [{"quantity": "barrier", "definition": "The energy of the saddle less that of the adsorbed complex. The path itself starts 0.04 eV above the latter, and no barrier between those two was calculated.", "eV": {"r²SCAN+rVV10": 1.0, "HSE06-D3(BJ)": 1.09, "rev-vdW-DF2": 0.99, "RPBE": 1.47}, "agreement": "The slab's 3 methods with dispersion span 0.10 eV, or 10% of r²SCAN+rVV10's value.", "zero_point_term_to_add_eV": {"r²SCAN+rVV10": -0.15}}, {"quantity": "saddle's energy from the gas", "definition": "The energy of the saddle less that of the reactants apart. It's negative where the saddle lies below the gas's level.", "eV": {"r²SCAN+rVV10": 0.23, "HSE06-D3(BJ)": 0.24, "rev-vdW-DF2": 0.35, "RPBE": 1.83}, "agreement": "The slab's 3 methods with dispersion agree on the sign, and span 0.12 eV, or 52% of r²SCAN+rVV10's value. RPBE, without dispersion, has the same sign as r²SCAN+rVV10."}, {"quantity": "reverse barrier", "definition": "The energy of the saddle less that of the path's end.", "eV": null, "withheld_because": ["The path's end lies far above the products apart, with the same bonds, so it's a strained form, and not the product at rest."]}, {"quantity": "largest rise", "definition": "Each method's own largest rise from one state to a later one, between the reactants and the products, among the states that it calculated. In r²SCAN+rVV10 it's from the adsorbed complex to the saddle.", "eV": {"r²SCAN+rVV10": 1.0, "HSE06-D3(BJ)": 1.09, "rev-vdW-DF2": 0.99, "RPBE": 1.83}, "agreement": "The slab's 3 methods with dispersion span 0.10 eV, or 10% of r²SCAN+rVV10's value.", "zero_point_term_to_add_eV": {"r²SCAN+rVV10": -0.15}}, {"quantity": "adsorption energy", "definition": "The energy of the adsorbed complex less that of the reactants apart. It's negative where the gas binds, before it reacts. Only places near the reacting sites were searched.", "eV": {"r²SCAN+rVV10": -0.77, "HSE06-D3(BJ)": -0.84, "rev-vdW-DF2": -0.63, "RPBE": 0.36}, "agreement": "The slab's 3 methods with dispersion agree on the sign, and span 0.21 eV, or 27% of r²SCAN+rVV10's value. RPBE, without dispersion, has the opposite sign to r²SCAN+rVV10."}, {"quantity": "reaction energy", "definition": "The energy of the products apart less that of the reactants apart. It's negative where the step releases energy. The surface after was relaxed from this path's end, and may not be in its lowest form.", "eV": {"r²SCAN+rVV10": -0.64, "HSE06-D3(BJ)": -0.84, "rev-vdW-DF2": -0.64, "RPBE": -0.17}, "agreement": "The slab's 3 methods with dispersion agree on the sign, and span 0.20 eV, or 31% of r²SCAN+rVV10's value. RPBE, without dispersion, has the same sign as r²SCAN+rVV10."}, {"quantity": "reaction energy to the lowest product found", "definition": "The same equation's energy, to the lowest product of a separate search over sites and conformers, which a learned potential proposed and DFT relaxed. No path to that product was calculated. This case's series take this value. Its route or site, before it relaxed: at an OH bonded to one Ti, with that group's own hydrogen. In it O119 is bonded to Ti108 and Ti127; Ti127 is bonded to N148, N157, N139 and O119.", "eV": {"r²SCAN+rVV10": -0.97, "HSE06-D3(BJ)": -1.19, "rev-vdW-DF2": -0.93, "RPBE": -0.51}, "agreement": "The slab's 3 methods with dispersion agree on the sign, and span 0.26 eV, or 27% of r²SCAN+rVV10's value. RPBE, without dispersion, has the same sign as r²SCAN+rVV10."}, {"quantity": "reaction energy before anything leaves", "definition": "The energy of the path's end less that of the reactants apart.", "eV": null, "withheld_because": ["The path's end lies far above the products apart, with the same bonds, so it's a strained form, and not the product at rest."]}, {"quantity": "desorption energy of what leaves", "definition": "The energy of the products apart less that of the path's end. It includes the surface's relaxation afterwards, and no barrier to it was searched for.", "eV": null, "withheld_because": ["The path's end lies far above the products apart, with the same bonds, so it's a strained form, and not the product at rest."]}], "rate_constants": {"about": "log₁₀ of rates in s⁻¹ over one saddle at one site, by harmonic transition-state theory. Each takes its method's energies, and r²SCAN+rVV10's quantum vibrations of the atoms that the zero-point terms cover, with those under 50 cm⁻¹ raised to that. The spread is that of the methods with dispersion. It isn't the whole error, since tunnelling, other paths, anharmonic motion and the other atoms' entropy are left out. None is given where a barrier is too low for the theory, or from a molecule that the method binds by under 3kT. They haven't been checked against measurements, and aren't rates of growth or etching.", "tables": [{"of": "From the adsorbed complex over the saddle. The molecule can desorb instead, so this doesn't rank gases by how readily they react.", "rates": [{"celsius": 100, "log10_per_second": {"r²SCAN+rVV10": 1.5, "HSE06-D3(BJ)": 0.4, "rev-vdW-DF2": 1.7, "RPBE": null}, "spread_in_decades": 1.3}, {"celsius": 200, "log10_per_second": {"r²SCAN+rVV10": 4.0, "HSE06-D3(BJ)": 3.1, "rev-vdW-DF2": 4.1, "RPBE": null}, "spread_in_decades": 1.0}, {"celsius": 300, "log10_per_second": {"r²SCAN+rVV10": 5.6, "HSE06-D3(BJ)": 4.9, "rev-vdW-DF2": 5.7, "RPBE": null}, "spread_in_decades": 0.8}, {"celsius": 400, "log10_per_second": {"r²SCAN+rVV10": 6.8, "HSE06-D3(BJ)": 6.1, "rev-vdW-DF2": 6.9, "RPBE": null}, "spread_in_decades": 0.8}]}]}, "states": {"about": "All of these are r²SCAN+rVV10's, unless a key names another method. An atom's number is its place in the cell, and a bonded neighbour is any atom within about 1.3 times the sum of the covalent radii, which at a saddle can be a mere contact. Energies count from the surface before the step, with any arriving gas far away. An imaginary wavenumber is from DFT's curvature along a direction that the optimiser's model gave, so its size is a lower limit. Stiff vibrations are the harmonic ones above 1300 cm⁻¹, of the atoms around the reacting bonds alone. A slab's gap and edges are those of the whole thin slab at its k-points, surface states and underside included, so they aren't the material's own. Those points omit Γ, so they can overstate even the slab's gap, and serve only to compare states. Where a molecule has no bound empty level, its LUMO is a state of its box. The dipole is the whole cell's, and is positive where its positive end is on top.", "in_order": [{"state": "the surface before the step", "is": "a minimum", "lengths_Å": {"O117–H120": 1.0}, "stiff_vibrations_per_cm": [2971, 3618], "bonded_neighbours_Å": {"O117": "H120 1.00, Ti107 1.77", "O118": "H125 0.97, Ti104 1.84", "H120": "O117 1.00"}, "bader_charges_e": {"O117": -1.17, "O118": -1.18, "H120": 0.66}, "gap_eV": {"r²SCAN+rVV10": 3.1, "HSE06-D3(BJ)": 4.25}, "band_edges_from_the_vacuum_eV": {"r²SCAN+rVV10": {"highest_filled": -8.0, "lowest_empty": -4.9}, "HSE06-D3(BJ)": {"highest_filled": -8.79, "lowest_empty": -4.54}}, "dipole_e_Å": 0.01}, {"state": "the arriving gas", "is": "a molecule of TiC₁₁H₂₃N₃", "lengths_Å": {"Ti127–C128": 2.42, "Ti127–C129": 2.41, "Ti127–C130": 2.43, "Ti127–C131": 2.44, "Ti127–C132": 2.44}, "bonded_neighbours_Å": {"Ti127": "N157 1.92, N148 1.93, N139 1.93, C129 2.41, C128 2.42, C130 2.43, C132 2.44, C131 2.44", "C128": "H133 1.08, C132 1.41, C129 1.42, Ti127 2.42", "C129": "H134 1.08, C130 1.41, C128 1.42, Ti127 2.41", "C130": "H135 1.08, C131 1.41, C129 1.41, Ti127 2.43", "C131": "H136 1.08, C130 1.41, C132 1.42, Ti127 2.44", "C132": "H137 1.08, C128 1.41, C131 1.42, Ti127 2.44"}, "bader_charges_e": {"Ti127": 2.0, "C128": -0.14, "C129": -0.16, "C130": -0.13, "C131": -0.15, "C132": -0.14}, "homo_lumo_gap_eV": {"r²SCAN+rVV10": 3.01, "HSE06-D3(BJ)": 4.02}}, {"state": "the adsorbed complex", "is": "a minimum off the path, the lowest that was found with the gas whole, which may lie at another site", "energy_eV": -0.77, "lengths_Å": {"Ti127–C128": 2.42, "Ti127–C129": 2.44, "Ti127–C130": 2.46, "Ti127–C131": 2.44, "Ti127–C132": 2.4, "C132–H126": 2.08, "H137–O119": 2.41}, "bonded_neighbours_Å": {"O119": "H122 1.00, Ti108 1.76", "H126": "O123 0.98", "Ti127": "N148 1.92, N139 1.93, N157 1.93, C132 2.40, C128 2.42, C129 2.44, C131 2.44, C130 2.46", "C128": "H133 1.08, C129 1.41, C132 1.42, Ti127 2.42", "C129": "H134 1.08, C128 1.41, C130 1.42, Ti127 2.44", "C130": "H135 1.08, C131 1.41, C129 1.42, Ti127 2.46", "C131": "H136 1.08, C130 1.41, C132 1.42, Ti127 2.44", "C132": "H137 1.08, C128 1.42, C131 1.42, Ti127 2.40", "H137": "C132 1.08"}, "bader_charges_e": {"O119": -1.14, "H126": 0.61, "Ti127": 2.0, "C128": -0.15, "C129": -0.15, "C130": -0.13, "C131": -0.14, "C132": -0.21, "H137": 0.07, "sum over the atoms from the gas": 0.08}, "gap_eV": {"r²SCAN+rVV10": 0.03, "HSE06-D3(BJ)": 0.7}, "dipole_e_Å": 0.24}, {"state": "the path's start", "is": "a minimum", "energy_eV": -0.73, "lengths_Å": {"H120–C128": 2.35, "Ti127–O118": 4.14, "O117–H120": 0.98, "Ti127–C128": 2.42, "Ti127–C129": 2.42, "Ti127–C130": 2.45, "Ti127–C131": 2.45, "Ti127–C132": 2.43}}, {"state": "the saddle", "is": "a saddle", "energy_eV": 0.23, "lengths_Å": {"H120–C128": 1.32, "Ti127–O118": 2.4, "O117–H120": 1.29, "Ti127–C128": 2.56, "Ti127–C129": 2.41, "Ti127–C130": 3.3, "Ti127–C131": 3.79, "Ti127–C132": 3.38}, "angles_deg": {"O117–H120–C128": 173, "Ti127–C128–H120": 143, "C128–Ti127–O118": 76, "C129–Ti127–O118": 76, "C130–Ti127–O118": 98, "C131–Ti127–O118": 107, "C132–Ti127–O118": 99}, "imaginary_wavenumber_per_cm": 789, "bonded_neighbours_Å": {"O117": "Ti107 1.76", "O118": "H125 0.99, Ti104 1.86, Ti127 2.40", "H120": "C128 1.32", "Ti127": "N157 1.90, N148 1.91, N139 1.92, O118 2.40, C129 2.41, C128 2.56", "C128": "H133 1.09, H120 1.32, C132 1.44, C129 1.48, Ti127 2.56", "C129": "H134 1.08, C130 1.39, C128 1.48, Ti127 2.41", "C130": "H135 1.08, C129 1.39, C131 1.41", "C131": "H136 1.08, C132 1.38, C130 1.41", "C132": "H137 1.08, C131 1.38, C128 1.44"}, "bader_charges_e": {"O117": -1.1, "O118": -1.23, "H120": 0.43, "Ti127": 2.05, "C128": -0.27, "C129": -0.23, "C130": -0.02, "C131": -0.03, "C132": -0.04}, "gap_eV": {"r²SCAN+rVV10": 0.46, "HSE06-D3(BJ)": 1.35}, "dipole_e_Å": 0.5}, {"state": "the path's end", "is": "a minimum", "energy_eV": 0.04, "lengths_Å": {"H120–C128": 1.12, "Ti127–O118": 2.22, "O117–H120": 1.85, "Ti127–C128": 2.71, "Ti127–C129": 2.57, "Ti127–C130": 3.49, "Ti127–C131": 3.99, "Ti127–C132": 3.59}, "bonded_neighbours_Å": {"O117": "Ti107 1.71", "O118": "H125 1.00, Ti104 1.91, Ti127 2.22", "H120": "C128 1.12", "Ti127": "N157 1.89, N148 1.89, N139 1.93, O118 2.22, C129 2.57", "C128": "H133 1.10, H120 1.12, C132 1.48, C129 1.50", "C129": "H134 1.08, C130 1.36, C128 1.50, Ti127 2.57", "C130": "H135 1.08, C129 1.36, C131 1.44", "C131": "H136 1.08, C132 1.36, C130 1.44", "C132": "H137 1.08, C131 1.36, C128 1.48"}, "bader_charges_e": {"O117": -1.08, "O118": -1.26, "H120": 0.2, "Ti127": 2.06, "C128": -0.09, "C129": -0.17, "C130": -0.01, "C131": -0.02, "C132": -0.03}, "gap_eV": {"r²SCAN+rVV10": 0.96, "HSE06-D3(BJ)": 1.87}, "dipole_e_Å": 0.87}, {"state": "the surface after the step", "is": "a minimum", "lengths_Å": {"Ti127–O118": 2.01}, "stiff_vibrations_per_cm": [2334], "bonded_neighbours_Å": {"O117": "Ti107 1.69", "O118": "H125 1.04, Ti104 1.89, Ti127 2.01", "Ti127": "N139 1.87, N148 1.87, N157 1.87, O118 2.01"}, "bader_charges_e": {"O117": -1.06, "O118": -1.27, "Ti127": 2.06}, "gap_eV": {"r²SCAN+rVV10": 1.45, "HSE06-D3(BJ)": 2.41}, "band_edges_from_the_vacuum_eV": {"r²SCAN+rVV10": {"highest_filled": -5.48, "lowest_empty": -4.03}, "HSE06-D3(BJ)": {"highest_filled": -6.12, "lowest_empty": -3.7}}, "dipole_e_Å": 0.62}, {"state": "the leaving gas", "is": "a molecule of C₅H₆", "lengths_Å": {"H120–C128": 1.1}, "bonded_neighbours_Å": {"H120": "C128 1.10", "C128": "H133 1.10, H120 1.10, C129 1.50, C132 1.50", "C129": "H134 1.08, C130 1.35, C128 1.50", "C130": "H135 1.08, C129 1.35, C131 1.46", "C131": "H136 1.08, C132 1.35, C130 1.46", "C132": "H137 1.08, C131 1.35, C128 1.50"}, "bader_charges_e": {"H120": 0.03, "C128": 0.02, "C129": -0.05, "C130": -0.04, "C131": -0.04, "C132": -0.05}, "homo_lumo_gap_eV": {"r²SCAN+rVV10": 4.15, "HSE06-D3(BJ)": 5.0}}]}, "structures": {"about": "Positions in Å of the reacting groups and the atoms that hold them, with the vacuum along +z. The slab is periodic in its plane, so two bonded atoms may be printed a cell apart. The minima and saddles are r²SCAN+rVV10's.", "the path's start": "Ti104 7.55 1.46 15.53; Ti107 3.76 1.40 15.50; O117 3.55 2.43 17.02; O118 7.64 2.52 16.93; H120 4.00 2.11 17.83; H125 7.59 3.51 16.99; Ti127 7.17 0.81 20.67; C128 5.36 0.65 19.07; C129 5.60 2.03 19.27; C130 5.25 2.35 20.61; C131 4.81 1.16 21.23; C132 4.87 0.11 20.28; H133 5.57 0.09 18.17; H134 6.05 2.68 18.55; H135 5.35 3.31 21.08; H136 4.49 1.06 22.26; H137 4.61 -0.92 20.47; C138 8.04 -1.17 22.81; N139 7.46 0.09 22.44; C140 7.04 0.84 23.60; H141 8.91 -1.02 23.48; H142 8.39 -1.71 21.93; H143 7.33 -1.81 23.36; H144 6.68 1.83 23.33; H145 7.89 0.99 24.30; H146 6.24 0.33 24.17; C147 7.57 -1.78 19.34; N148 8.13 -0.47 19.62; C149 9.39 -0.29 18.93; H150 6.69 -1.97 19.95; H151 8.30 -2.57 19.56; H152 7.29 -1.88 18.28; H153 10.15 -0.98 19.31; H154 9.75 0.73 19.05; H155 9.27 -0.48 17.86; C156 9.63 2.15 21.36; N157 8.36 2.33 20.66; C158 8.32 3.65 20.07; H159 9.72 1.14 21.76; H160 9.73 2.87 22.18; H161 10.47 2.32 20.67; H162 9.07 3.75 19.27; H163 7.35 3.88 19.64; H164 8.55 4.42 20.83", "the saddle": "Ti104 7.55 1.43 15.57; Ti107 3.75 1.39 15.51; O117 3.51 2.45 16.89; O118 7.53 2.26 17.23; H120 4.20 2.08 17.91; H125 7.48 3.25 17.13; Ti127 7.49 1.52 19.51; C128 5.02 1.64 18.85; C129 5.56 2.93 19.33; C130 4.85 3.25 20.48; C131 4.01 2.17 20.84; C132 4.15 1.18 19.89; H133 5.55 0.96 18.18; H134 6.06 3.67 18.72; H135 4.91 4.20 21.00; H136 3.36 2.14 21.70; H137 3.66 0.21 19.90; C138 6.76 0.00 22.06; N139 7.19 1.20 21.38; C140 7.28 2.30 22.31; H141 7.44 -0.24 22.88; H142 6.73 -0.84 21.38; H143 5.76 0.13 22.50; H144 7.65 3.20 21.83; H145 7.95 2.05 23.15; H146 6.30 2.54 22.75; C147 6.82 -1.36 18.93; N148 7.79 -0.29 18.98; C149 9.14 -0.79 18.76; H150 5.83 -1.01 19.21; H151 7.10 -2.18 19.61; H152 6.76 -1.80 17.92; H153 9.44 -1.49 19.55; H154 9.86 0.02 18.71; H155 9.19 -1.34 17.81; C156 10.14 2.03 20.63; N157 9.10 2.50 19.74; C158 9.34 3.86 19.31; H159 9.91 1.04 21.01; H160 10.26 2.71 21.49; H161 11.10 1.99 20.11; H162 10.30 3.96 18.81; H163 8.57 4.21 18.62; H164 9.35 4.54 20.18", "the path's end": "Ti104 7.54 1.43 15.56; Ti107 3.73 1.39 15.50; O117 3.34 2.56 16.69; O118 7.50 2.21 17.29; H120 4.29 2.18 18.23; H125 7.42 3.20 17.18; Ti127 7.64 1.43 19.37; C128 4.98 1.86 19.06; C129 5.70 3.11 19.49; C130 5.16 3.50 20.68; C131 4.24 2.50 21.15; C132 4.16 1.50 20.23; H133 5.51 1.04 18.56; H134 6.25 3.77 18.83; H135 5.36 4.44 21.17; H136 3.70 2.55 22.09; H137 3.57 0.60 20.30; C138 6.89 -0.03 21.97; N139 7.31 1.16 21.25; C140 7.52 2.24 22.18; H141 7.65 -0.33 22.70; H142 6.72 -0.86 21.29; H143 5.96 0.16 22.53; H144 7.94 3.12 21.67; H145 8.22 1.94 22.97; H146 6.59 2.55 22.66; C147 6.70 -1.35 18.84; N148 7.79 -0.40 18.90; C149 9.07 -1.06 18.69; H150 5.76 -0.90 19.17; H151 6.90 -2.22 19.48; H152 6.55 -1.73 17.82; H153 9.28 -1.77 19.50; H154 9.88 -0.34 18.63; H155 9.06 -1.63 17.76; C156 10.28 1.67 20.57; N157 9.36 2.18 19.59; C158 9.79 3.47 19.08; H159 9.92 0.74 21.00; H160 10.44 2.39 21.39; H161 11.26 1.48 20.11; H162 10.85 3.43 18.81; H163 9.23 3.78 18.20; H164 9.68 4.25 19.85"}, "notes_on_the_results": {"doubts": ["Another proposed path, which might be lower, came to nothing in DFT. The path has a hump, at which no saddle was found.", "One of the potential's lowest adsorbed complexes reacted as DFT relaxed it, by this step or another, so there may be a way with no barrier, or a deeper well before the saddle."]}, "run_times": ["search for the step's paths with the learned potential PET-MAD and D3(BJ) (164 atoms): 12,981 s on 16 vCPUs (AMD EPYC).", "first guesses at the step's saddles with the learned potential PET-MAD and D3(BJ) (164 atoms): 855 s on 16 vCPUs (AMD EPYC).", "searches for saddles and their ends with a learned potential, and not DFT, 3 runs (164 atoms): 33 to 694 s each on one shared H100.", "turning groups about their bonds, with no energies: 4 s on 4 vCPUs (AMD EPYC).", "relaxations with a learned potential, and not DFT, 2 runs (153 to 164 atoms): 38 to 52 s each on one shared H100.", "checks of the proposed structures with the learned potential PET-MAD and D3(BJ), 2 runs (164 atoms): 139 to 799 s each on 8 vCPUs (AMD EPYC).", "r²SCAN+rVV10 relaxation in our DFT code, with the learned potential PET-MAD choosing the steps, 11 runs (126 to 164 atoms): 88 to 1,229 s each on 16 vCPUs (AMD EPYC, Intel Xeon).", "r²SCAN+rVV10 single point in our DFT code, with a search for lower electronic states, 14 runs (126 to 164 atoms): 220 to 2,163 s each on 16 vCPUs (AMD EPYC, AMD EPYC 9755, Intel Xeon, Intel Xeon 6975P-C).", "r²SCAN+rVV10 relaxation of a molecule in our DFT code, with the learned potential PET-MAD choosing the steps (38 atoms): 143 s on 16 vCPUs (Intel Xeon).", "r²SCAN+rVV10 single point of a molecule in our DFT code, with a search for lower electronic states (38 atoms): 115 s on 16 vCPUs (Intel Xeon).", "r²SCAN+rVV10 search for saddles and their ends in our DFT code, with the learned potential PET-MAD choosing the steps (164 atoms): 19,091 s on 16 vCPUs (AMD EPYC).", "search for the lowest product with the learned potential PET-MAD and D3(BJ) (164 atoms): 835 s on 16 vCPUs (AMD EPYC).", "r²SCAN+rVV10 relaxation of a molecule in our DFT code, with the learned potential PET-MAD choosing the steps, 2 runs (11 atoms): 18 to 29 s each on 8 vCPUs (AMD EPYC, Intel Xeon).", "r²SCAN+rVV10 single point of a molecule in our DFT code, with a search for lower electronic states, 2 runs (11 atoms): 28 to 50 s each on 8 vCPUs (AMD EPYC, Intel Xeon).", "rev-vdW-DF2 single point in our DFT code, with a search for lower electronic states, 2 runs (126 to 153 atoms): 188 to 906 s each on 16 vCPUs (AMD EPYC, Intel Xeon).", "RPBE single point in our DFT code, with a search for lower electronic states, 2 runs (126 to 153 atoms): 149 to 184 s each on 16 vCPUs (AMD EPYC, Intel Xeon).", "HSE06-D3(BJ) single point in our DFT code, with a search for lower electronic states (153 atoms): 38 s on one H100.", "rev-vdW-DF2 single point of a molecule in our DFT code, with a search for lower electronic states (38 atoms): 102 s on 16 vCPUs (Intel Xeon).", "RPBE single point of a molecule in our DFT code, with a search for lower electronic states (38 atoms): 42 s on 16 vCPUs (Intel Xeon).", "HSE06-D3(BJ) single point of a molecule in our DFT code, with a search for lower electronic states (38 atoms): 10 s on one H100.", "rev-vdW-DF2 single point of a molecule in our DFT code, with a search for lower electronic states (11 atoms): 24 s on 8 vCPUs (Intel Xeon).", "RPBE single point of a molecule in our DFT code, with a search for lower electronic states (11 atoms): 12 s on 8 vCPUs (Intel Xeon).", "HSE06-D3(BJ) single point of a molecule in our DFT code, with a search for lower electronic states (11 atoms): 28 s on 8 vCPUs (Intel Xeon).", "HSE06-D3(BJ) single point in our DFT code, with a search for lower electronic states (126 atoms): 33 s on one H200.", "rev-vdW-DF2 single points on 4 structures in our DFT code, with a search for lower electronic states (164 atoms): 1,155 s on 16 vCPUs (AMD EPYC).", "RPBE single points on 4 structures in our DFT code, with a search for lower electronic states (164 atoms): 2,088 s on 16 vCPUs (Intel Xeon).", "HSE06-D3(BJ) single points on 4 structures in our DFT code, with a search for lower electronic states (164 atoms): 167 s on one H100.", "r²SCAN+rVV10 force constants by finite differences in our DFT code, 6 runs (38 to 164 atoms): 752 to 5,600 s each on 16 vCPUs (AMD EPYC, Intel Xeon).", "r²SCAN+rVV10 force constants by finite differences in our DFT code (11 atoms): 272 s on 8 vCPUs (Intel Xeon)."]}